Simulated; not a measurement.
{"formula": "Pd12CuB4", "space_group": "Im-3", "property": "plasma frequency and Fermi velocity", "method": {"name": "r²SCAN", "program": "The DFT code and BoltzTraP2 26.3.1", "known_error": "In our tests on 28 metals, its plasma frequencies missed the measured ones by 13% in the median and were mostly too high, most of all in the magnets Fe and FeSn, at 1.7 and 2.6 times the measured."}, "notes": ["BoltzTraP2 interpolated the bands from 924 irreducible k-points. The sums over the Fermi surface are at 300 K, without spin–orbit coupling. The plasma frequency is Drude's, unscreened. All electrons are taken to have one mean free path λ, which isn't calculated. Correlations that make electrons heavier are left out."], "structure": {"cell": {"a": 7.74}, "sites": [["Pd", "24g", 0, 0.1747, 0.3153], ["Cu", "2a", 0, 0, 0], ["B", "8c", 0.25, 0.25, 0.25]], "relaxed_in": "r²SCAN", "starting_structure": "a calculated one from the Alexandria database"}, "values": {"plasma_frequency_eV": 3.61, "rms_fermi_velocity_1e5_m_per_s": 4.06, "resistivity_times_mean_free_path_1e-16_ohm_m2": 17.0}, "ground_state": {"method": "r²SCAN", "program": "dft", "energy_above_hull_meV_per_atom": 68, "magnetic_order": "none"}, "notes_on_the_results": {"notes": ["On their own k-mesh, these sums have 0.41 states per eV and atom at the Fermi level."]}, "run_times": {"this_property": ["r²SCAN single point with band energies (17 atoms, 6×6×6 k-mesh, bands at 24 k-points): 13 s on 4 vCPUs (Intel Xeon).", "r²SCAN single point with band energies, 9 runs (17 atoms, 6×6×6 k-mesh): from 15 s (bands at 57 k-points) to 47 s (bands at 320 k-points) on 16 vCPUs, summing to 4.2 min.", "BoltzTraP2, band interpolation and Boltzmann transport, 5 runs (17 atoms): from 4 s (5 bands, 24 irreducible k-points) to 17 s (6 bands, 924 irreducible k-points) on 4 vCPUs (Intel Xeon), summing to 41 s.", "Together these used 71 vCPU-minutes."]}}